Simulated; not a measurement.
{"formula": "SrIrPdIn2", "space_group": "P4/nmm", "property": "plasma frequency and Fermi velocity", "method": {"name": "r²SCAN", "program": "The DFT code and BoltzTraP2 26.3.1", "known_error": "In our tests on 28 metals, its plasma frequencies missed the measured ones by 13% in the median and were mostly too high, most of all in the magnets Fe and FeSn, at 1.7 and 2.6 times the measured."}, "notes": ["BoltzTraP2 interpolated the bands from 228 irreducible k-points. The sums over the Fermi surface are at 300 K, without spin–orbit coupling. The plasma frequency is Drude's, unscreened. All electrons are taken to have one mean free path λ, which isn't calculated. Correlations that make electrons heavier are left out."], "structure": {"origin_choice": 2, "cell": {"a": 4.579, "c": 10.936}, "sites": [["Sr", "2c", 0.25, 0.25, 0.249], ["Ir", "2c", 0.25, 0.25, 0.6336], ["Pd", "2a", 0.75, 0.25, 0], ["In", "2b", 0.75, 0.25, 0.5], ["In", "2c", 0.25, 0.25, 0.8739]], "relaxed_in": "r²SCAN", "starting_structure": "a calculated one from the Open Quantum Materials Database"}, "values": {"plasma_frequency_eV": 4.4, "rms_fermi_velocity_1e5_m_per_s": 5.95, "resistivity_times_mean_free_path_1e-16_ohm_m2": 15.7, "lowest_plasma_frequency_eV": 3.63, "highest_plasma_frequency_eV": 4.73, "resistivity_times_mean_free_path_along_best_axis_1e-16_ohm_m2": 13.3, "resistivity_times_mean_free_path_along_worst_axis_1e-16_ohm_m2": 24.1}, "ground_state": {"method": "r²SCAN", "program": "dft", "energy_above_hull_meV_per_atom": 39, "magnetic_order": "none"}, "notes_on_the_results": {"notes": ["The plasma frequency is 4.73 eV in the ab plane and 3.63 along c, with a root mean square of 4.40. On their own k-mesh, these sums have 0.48 states per eV and atom at the Fermi level.", "The resistivity times λ is 13.3 × 10⁻¹⁶ Ω m² in the ab plane and 24.1 along c, with a harmonic mean of 15.7."]}, "run_times": {"this_property": ["r²SCAN single point with band energies (10 atoms, 196 k-points, bands at 40 k-points): 18 s on 4 vCPUs (AMD EPYC).", "r²SCAN single point with band energies, 4 runs (10 atoms, 196 k-points): from 13 s (bands at 228 k-points) to 19 s (bands at 320 k-points) on 16 vCPUs (AMD EPYC), summing to 64 s.", "BoltzTraP2, band interpolation and Boltzmann transport, 3 runs (10 atoms, 10 bands): from 5 s (40 irreducible k-points) to 6 s (228 irreducible k-points) on 4 vCPUs (AMD EPYC), summing to 16 s.", "Together these used 19 vCPU-minutes."]}}